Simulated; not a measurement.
{"series": "CF3CHO* → CF3CO* + H* on Ir(111)", "what_changes": "the layer that covers the face", "about": "These values are gathered from the members' own records, and the series may have further members that aren't given here. A pair of members is compared in the methods that have both. The methods disagree on it if two put it in opposite orders, each by more than any stated margin, and it's otherwise too close to tell if one is within that margin. Signs are counted likewise. A percentage is null where the mean size is within the margin. Agreement between methods doesn't show that they're right.", "quantities": [{"quantity": "the top above the free molecule, in eV", "methods_and_checks": ["Plane-wave PAW DFT. rev-vdW-DF2 made the structures and vibrations, from starts that learned potentials proposed, and r²SCAN+rVV10, optB88-vdW and RPBE are single points on those structures. optB88-vdW is close kin to rev-vdW-DF2, so their agreement shows little. RPBE has no dispersion, so it binds large fragments too weakly, to the slab and to each other. A star marks what is adsorbed. Energies are electronic, with no zero-point energy unless they say so. PET-MAD ran with D3 dispersion. A covered cell keeps its whole layer, and no barrier to getting through that is counted. Against 15 barriers of small molecules on Ru, Rh, Ir and NiAl, derived from measurements (three are those of functionals that match molecular beams, one of them RPBE), the mean absolute error was 0.41 eV (46% of the mean size) in rev-vdW-DF2, 0.50 (55%) in r²SCAN+rVV10, 0.35 (39%) in optB88-vdW and 0.16 (18%) in RPBE. On average rev-vdW-DF2 put the 7 from the gas 0.56 eV (77%) too low, the 5 splittings on the surface 0.29 eV (31%) too low and the 3 recombinations 0.28 eV (22%) too high. In rev-vdW-DF2, 29 differences between them of over 0.2 eV (0.87 on average) were 58% off, and 86% had the right sign. So rev-vdW-DF2 missed our pass mark (0.2 eV and 25%, with differences under 50% off and 85% right in sign). RPBE met it. Trends between faces are barely tested. No measured case had a halogen, a precursor or a large ligand, or was on Mo or a silicide. That check is of clean faces. Among spectators only two values were checked, water's binding among O on Ru and CO's barrier to burning among O on Rh (with 0.44 of a layer, against the measured 0.5), and the mean absolute error was 0.18 eV (20% of the mean size) in rev-vdW-DF2, 0.33 (37%) in r²SCAN+rVV10, 0.18 (21%) in optB88-vdW and 0.27 (30%) in RPBE. These are too few for a pass."], "members": [{"member": "none", "note": "The saddle's mode hardly changes the reacting C–H distance, so it's mainly another motion, such as a turn, a slide or an approach to the slab.", "rev-vdW-DF2": -0.95, "r²SCAN+rVV10": -1.28, "optB88-vdW": -0.93, "RPBE": 0.07}, {"member": "I*, 3 in the cell, or 2.9 a nm²", "note": "On the lowest proposed path DFT couldn't converge this step's saddle, so the barrier is only an estimate, which may be too high or too low. Its own record lists doubts.", "r²SCAN+rVV10": -1.47, "optB88-vdW": -1.07, "RPBE": 0.07}, {"member": "N*, 4 in the cell, or 3.9 a nm²", "note": "Its own record lists doubts.", "rev-vdW-DF2": -0.63, "r²SCAN+rVV10": -0.99, "optB88-vdW": -0.58, "RPBE": 0.48}]}]}